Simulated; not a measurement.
{"material": "monolayer TiS₃ on Re(0001)", "family": "contacts to monolayer semiconductors", "design": {"channel": "TiS3", "contact": "Re", "face": null}, "system": "monolayer TiS₃ on Re(0001)", "channel": "TiS₃", "contact": "Re", "contact_structure": "hcp", "contact_face": "(0001)", "method": "One unstrained sheet on a slab of the contact, relaxed in r²SCAN+rVV10 by our DFT code, with 0.1 eV of Gaussian smearing, from a structure that the learned potential PET-MAD had chosen and relaxed. The free sheet's HSE06 band edges, with spin–orbit shifts from r²SCAN in VASP, are placed by the electrostatic potential at the sheet's innermost atoms. The values are the cells' weighted mean.", "check_against_measurements": {"summary": "Against published spectra of 18 monolayers on clean conductors (such as those of Bruix et al.), hole barriers were 0.20 eV off (root mean square, and 0.64 at worst), and the change from one channel to another 0.13 eV off, while three monolayer transistors' electron barriers (Xing et al. and Liu et al.) were 0.16 to 0.63 eV under the calculated ones. The change from one contact to another is much less sure: in those spectra it was 0.23 eV off, no better than predicting no change (0.20), and in devices, mostly of thicker flakes that were calculated as one sheet, it was 0.34 eV off against 0.42, a gain that rests on one laboratory's series, with only 5 of 14 large calculated changes measured at half their size or more. One more measured contact gave no result, as its relaxation didn't settle. A later comparison, with one spectrum each of MoSSe, WSSe, PtTe₂, phosphorene, arsenene and PbI₂ (such as that of Sakano et al.), was worse: their hole barriers were 0.38 eV off (0.73 for phosphorene), and a change of channel 0.41 eV, against 0.73 for predicting none. Beyond those, only the dichalcogenides of Mo and W, PtSe₂, InSe and GaSe were compared. The other properties, the metallic compounds and most of the other contacts weren't.", "properties": {"electron barrier": {"bar": "missed, with an error of 0.23 eV in a change of contact in spectra, against 0.20 for predicting no change, though it met the bar in devices and, over all the spectra, for a change of channel", "least_change_taken_as_resolved": "0.45 eV"}, "hole barrier": {"bar": "missed, with an error of 0.23 eV in a change of contact in spectra, against 0.20 for predicting no change, though it met the bar in devices and, over all the spectra, for a change of channel", "least_change_taken_as_resolved": "0.45 eV"}}, "failed": {"a barrier's change between two contacts, against spectra": "an error in a change of 0.23 eV, against a bar of 0.40 and 0.20 for predicting no change, though it beat that against devices"}}, "limits": "This is an ideal, clean and static contact to an undoped sheet, unlike a metal that is evaporated straight onto one. The free sheet's edges are moved rigidly, which leaves out the contact's screening of the gap and the mixing of their states. Barriers read from transistors can be far lower. Only pure Fe, Co and Ni have spin, and no charge density wave is looked for, though a contact's free top layer can relax into one. The sheet can shift one thin slab's work function by up to about 0.3 eV.", "caution": "Some of these results are doubtful; see the notes after them.", "definitions": "The electron barrier is the sheet's conduction edge less the Fermi level, and the hole barrier the Fermi level less its valence edge. The spacing is between the two facing planes of atoms. The work of separation parts the two without letting either relax.", "free_sheet": {"structure": "ZrSe₃ type", "lattice_A": [3.401, 5.006], "ionisation_energy_eV": 5.817, "electron_affinity_eV": 4.702}, "values": {"electron_barrier_eV": 0.054, "hole_barrier_eV": 1.062, "work_function_of_slab_underside_eV": 5.01, "vacuum_level_change_on_adding_sheet_eV": -0.14, "rigid_work_of_separation_J_per_m2": 3.955, "spacing_between_outer_planes_A": 2.119}, "cells": [{"contact_thickness": "4 planes", "contact_strains": [0.0312, -0.0207], "area_A2": 119.18, "weight": 0.5, "values": {"electron_barrier_eV": 0.062, "hole_barrier_eV": 1.054, "work_function_of_slab_underside_eV": 5.023, "vacuum_level_change_on_adding_sheet_eV": -0.147, "rigid_work_of_separation_J_per_m2": 3.822, "spacing_between_outer_planes_A": 2.149}, "largest_force_eV_per_A": 0.009, "structure_from_learned_potential": {"cell_A": [[-6.802, 5.006, 0.0], [-10.203, -10.012, 0.0], [0.0, 0.0, 28.597]], "symbols": ["Ti", "Ti", "S", "S", "S", "S", "S", "S", "Ti", "Ti", "S", "S", "S", "S", "S", "S", "Ti", "Ti", "S", "S", "S", "S", "S", "S", "Ti", "Ti", "S", "S", "S", "S", "S", "S", "Ti", "Ti", "S", "S", "S", "S", "S", "S", "Ti", "Ti", "S", "S", "S", "S", "S", "S", "Ti", "Ti", "S", "S", "S", "S", "S", "S", "Re", "Re", "Re", "Re", "Re", "Re", "Re", "Re", "Re", "Re", "Re", "Re", "Re", "Re", "Re", "Re", "Re", "Re", "Re", "Re", "Re", "Re", "Re", "Re", "Re", "Re", "Re", "Re", "Re", "Re", "Re", "Re", "Re", "Re", "Re", "Re", "Re", "Re", "Re", "Re", "Re", "Re", "Re", "Re", "Re", "Re", "Re", "Re", "Re", "Re", "Re", "Re", "Re", "Re", "Re", "Re", "Re", "Re", "Re", "Re", "Re", "Re", "Re", "Re", "Re", "Re", "Re", "Re", "Re", "Re", "Re", "Re"], "positions_A": [[-26.372, -11.399, 19.892], [-24.496, -8.835, 17.284], [-27.757, -10.595, 15.226], [-24.686, -10.383, 21.397], [-26.145, -8.085, 15.505], [-24.743, -7.445, 21.478], [-26.319, -8.902, 18.945], [-24.697, -11.359, 18.083], [-22.994, -11.382, 19.892], [-21.174, -8.968, 17.453], [-23.766, -10.207, 15.397], [-21.32, -10.436, 21.465], [-22.813, -7.509, 15.734], [-21.334, -7.467, 21.574], [-22.952, -8.889, 19.078], [-21.259, -11.365, 18.15], [-23.017, -6.413, 20.047], [-21.316, -4.139, 17.276], [-23.114, -5.166, 15.723], [-21.349, -5.431, 21.592], [-23.124, -2.743, 15.825], [-21.237, -2.372, 21.551], [-22.915, -3.909, 19.161], [-21.312, -6.473, 18.31], [-19.602, -11.396, 19.967], [-17.738, -8.923, 17.474], [-20.574, -10.202, 15.263], [-17.934, -10.413, 21.504], [-19.499, -7.914, 16.022], [-17.849, -7.406, 21.597], [-19.542, -8.926, 19.168], [-17.908, -11.373, 18.162], [-19.606, -6.425, 20.133], [-18.058, -4.097, 17.454], [-19.633, -5.71, 15.905], [-17.881, -5.367, 21.56], [-19.599, -3.15, 15.887], [-17.847, -2.417, 21.414], [-19.706, -3.997, 19.162], [-17.894, -6.467, 18.384], [-16.145, -6.372, 20.068], [-14.427, -4.072, 17.172], [-16.564, -5.113, 15.907], [-14.449, -5.338, 21.52], [-16.303, -3.025, 15.933], [-14.478, -2.406, 21.369], [-16.147, -3.916, 19.016], [-14.496, -6.447, 18.216], [-12.792, -6.391, 19.998], [-11.086, -4.109, 17.374], [-13.85, -5.418, 15.253], [-11.047, -5.385, 21.432], [-12.486, -2.911, 15.92], [-11.119, -2.459, 21.368], [-12.791, -3.936, 18.996], [-11.151, -6.462, 18.19], [0.0, 0.004, 13.491], [-2.286, 1.706, 13.501], [-2.482, -1.015, 13.532], [-4.526, 3.369, 13.474], [-4.754, 0.579, 13.507], [-4.93, -2.213, 13.447], [-5.148, -5.024, 13.561], [-6.968, 2.258, 13.5], [-7.175, -0.502, 13.487], [-7.295, -3.348, 13.962], [-7.589, -6.093, 13.417], [-9.4, 1.271, 13.703], [-9.596, -1.671, 13.632], [-9.799, -4.32, 13.543], [-9.964, -7.286, 13.721], [-12.117, -2.756, 13.5], [-12.3, -5.536, 13.506], [-14.513, -3.893, 13.512], [-7.684, 3.708, 11.397], [-3.149, 0.371, 11.397], [-3.338, -2.41, 11.397], [-5.416, 2.039, 11.397], [-5.605, -0.742, 11.397], [-5.794, -3.523, 11.397], [-12.786, -1.298, 11.397], [-7.873, 0.927, 11.397], [-8.062, -1.854, 11.397], [-8.251, -4.635, 11.397], [-8.44, -7.416, 11.397], [-10.329, -0.185, 11.397], [-10.518, -2.966, 11.397], [-10.707, -5.748, 11.397], [-10.896, -8.529, 11.397], [-12.974, -4.079, 11.397], [-13.163, -6.86, 11.397], [-15.431, -5.191, 11.397], [0.0, 0.0, 9.11], [-2.267, 1.669, 9.11], [-2.456, -1.112, 9.11], [-4.535, 3.337, 9.11], [-4.724, 0.556, 9.11], [-4.913, -2.225, 9.11], [-5.102, -5.006, 9.11], [-6.991, 2.225, 9.11], [-7.18, -0.556, 9.11], [-7.369, -3.337, 9.11], [-7.558, -6.118, 9.11], [-9.447, 1.112, 9.11], [-9.636, -1.669, 9.11], [-9.825, -4.45, 9.11], [-10.014, -7.231, 9.11], [-12.093, -2.781, 9.11], [-12.282, -5.562, 9.11], [-14.549, -3.894, 9.11], [-7.684, 3.708, 7.0], [-3.149, 0.371, 7.0], [-3.338, -2.41, 7.0], [-5.416, 2.039, 7.0], [-5.605, -0.742, 7.0], [-5.794, -3.523, 7.0], [-12.786, -1.298, 7.0], [-7.873, 0.927, 7.0], [-8.062, -1.854, 7.0], [-8.251, -4.635, 7.0], [-8.44, -7.416, 7.0], [-10.329, -0.185, 7.0], [-10.518, -2.966, 7.0], [-10.707, -5.748, 7.0], [-10.896, -8.529, 7.0], [-12.974, -4.079, 7.0], [-13.163, -6.86, 7.0], [-15.431, -5.191, 7.0]]}, "structure_after_dft": {"cell_A": [[-6.802, 5.006, 0.0], [-10.203, -10.012, 0.0], [0.0, 0.0, 28.597]], "symbols": ["Ti", "Ti", "S", "S", "S", "S", "S", "S", "Ti", "Ti", "S", "S", "S", "S", "S", "S", "Ti", "Ti", "S", "S", "S", "S", "S", "S", "Ti", "Ti", "S", "S", "S", "S", "S", "S", "Ti", "Ti", "S", "S", "S", "S", "S", "S", "Ti", "Ti", "S", "S", "S", "S", "S", "S", "Ti", "Ti", "S", "S", "S", "S", "S", "S", "Re", "Re", "Re", "Re", "Re", "Re", "Re", "Re", "Re", "Re", "Re", "Re", "Re", "Re", "Re", "Re", "Re", "Re", "Re", "Re", "Re", "Re", "Re", "Re", "Re", "Re", "Re", "Re", "Re", "Re", "Re", "Re", "Re", "Re", "Re", "Re", "Re", "Re", "Re", "Re", "Re", "Re", "Re", "Re", "Re", "Re", "Re", "Re", "Re", "Re", "Re", "Re", "Re", "Re", "Re", "Re", "Re", "Re", "Re", "Re", "Re", "Re", "Re", "Re", "Re", "Re", "Re", "Re", "Re", "Re", "Re", "Re"], "positions_A": [[-26.366, -11.422, 19.893], [-24.535, -8.888, 17.294], [-27.723, -10.606, 15.202], [-24.669, -10.394, 21.372], [-26.17, -8.062, 15.544], [-24.726, -7.462, 21.469], [-26.327, -8.934, 18.966], [-24.698, -11.387, 18.085], [-22.982, -11.405, 19.853], [-21.12, -8.95, 17.388], [-23.778, -10.202, 15.427], [-21.317, -10.452, 21.429], [-22.796, -7.461, 15.74], [-21.329, -7.487, 21.538], [-22.93, -8.899, 19.039], [-21.244, -11.404, 18.108], [-23.008, -6.432, 20.006], [-21.372, -4.057, 17.266], [-23.092, -5.198, 15.786], [-21.361, -5.449, 21.568], [-23.051, -2.75, 15.865], [-21.245, -2.415, 21.548], [-22.949, -3.932, 19.166], [-21.301, -6.458, 18.275], [-19.59, -11.43, 19.942], [-17.744, -8.953, 17.419], [-20.577, -10.204, 15.208], [-17.938, -10.43, 21.469], [-19.42, -7.915, 16.01], [-17.863, -7.432, 21.593], [-19.538, -8.952, 19.141], [-17.914, -11.416, 18.132], [-19.606, -6.442, 20.101], [-17.984, -4.047, 17.543], [-19.61, -5.272, 15.956], [-17.893, -5.394, 21.561], [-19.55, -3.116, 15.913], [-17.833, -2.439, 21.424], [-19.706, -3.989, 19.169], [-17.9, -6.472, 18.369], [-16.162, -6.414, 20.059], [-14.418, -4.08, 17.119], [-16.553, -5.12, 15.971], [-14.45, -5.381, 21.515], [-16.247, -3.044, 15.886], [-14.451, -2.415, 21.372], [-16.105, -3.932, 19.047], [-14.5, -6.482, 18.222], [-12.794, -6.436, 19.989], [-11.1, -4.053, 17.352], [-13.845, -5.468, 15.271], [-11.045, -5.409, 21.436], [-12.537, -2.909, 15.923], [-11.114, -2.473, 21.355], [-12.791, -3.958, 18.994], [-11.139, -6.475, 18.187], [-0.002, 0.002, 13.487], [-2.28, 1.698, 13.465], [-2.476, -1.015, 13.553], [-4.531, 3.36, 13.465], [-4.739, 0.571, 13.484], [-4.939, -2.237, 13.437], [-5.169, -4.996, 13.549], [-6.958, 2.244, 13.506], [-7.152, -0.522, 13.494], [-7.298, -3.356, 13.971], [-7.562, -6.107, 13.411], [-9.412, 1.296, 13.653], [-9.583, -1.68, 13.593], [-9.77, -4.292, 13.518], [-9.98, -7.293, 13.677], [-12.114, -2.776, 13.494], [-12.31, -5.518, 13.51], [-14.514, -3.886, 13.524], [-7.684, 3.708, 11.416], [-3.149, 0.371, 11.416], [-3.338, -2.41, 11.416], [-5.416, 2.039, 11.416], [-5.605, -0.742, 11.416], [-5.794, -3.523, 11.416], [-12.786, -1.298, 11.416], [-7.873, 0.927, 11.416], [-8.062, -1.854, 11.416], [-8.251, -4.635, 11.416], [-8.44, -7.416, 11.416], [-10.329, -0.185, 11.416], [-10.518, -2.966, 11.416], [-10.707, -5.748, 11.416], [-10.896, -8.529, 11.416], [-12.974, -4.079, 11.416], [-13.163, -6.86, 11.416], [-15.431, -5.191, 11.416], [0.0, 0.0, 9.102], [-2.267, 1.669, 9.102], [-2.456, -1.112, 9.102], [-4.535, 3.337, 9.102], [-4.724, 0.556, 9.102], [-4.913, -2.225, 9.102], [-5.102, -5.006, 9.102], [-6.991, 2.225, 9.102], [-7.18, -0.556, 9.102], [-7.369, -3.337, 9.102], [-7.558, -6.118, 9.102], [-9.447, 1.112, 9.102], [-9.636, -1.669, 9.102], [-9.825, -4.45, 9.102], [-10.014, -7.231, 9.102], [-12.093, -2.781, 9.102], [-12.282, -5.562, 9.102], [-14.549, -3.894, 9.102], [-7.684, 3.708, 7.022], [-3.149, 0.371, 7.022], [-3.338, -2.41, 7.022], [-5.416, 2.039, 7.022], [-5.605, -0.742, 7.022], [-5.794, -3.523, 7.022], [-12.786, -1.298, 7.022], [-7.873, 0.927, 7.022], [-8.062, -1.854, 7.022], [-8.251, -4.635, 7.022], [-8.44, -7.416, 7.022], [-10.329, -0.185, 7.022], [-10.518, -2.966, 7.022], [-10.707, -5.748, 7.022], [-10.896, -8.529, 7.022], [-12.974, -4.079, 7.022], [-13.163, -6.86, 7.022], [-15.431, -5.191, 7.022]]}}, {"contact_thickness": "5 planes", "contact_strains": [0.0312, -0.0207], "area_A2": 119.18, "weight": 0.5, "values": {"electron_barrier_eV": 0.046, "hole_barrier_eV": 1.07, "work_function_of_slab_underside_eV": 4.996, "vacuum_level_change_on_adding_sheet_eV": -0.133, "rigid_work_of_separation_J_per_m2": 4.087, "spacing_between_outer_planes_A": 2.089}, "largest_force_eV_per_A": 0.025, "structure_from_learned_potential": {"cell_A": [[-6.802, 5.006, 0.0], [-10.203, -10.012, 0.0], [0.0, 0.0, 30.819]], "symbols": ["Ti", "Ti", "S", "S", "S", "S", "S", "S", "Ti", "Ti", "S", "S", "S", "S", "S", "S", "Ti", "Ti", "S", "S", "S", "S", "S", "S", "Ti", "Ti", "S", "S", "S", "S", "S", "S", "Ti", "Ti", "S", "S", "S", "S", "S", "S", "Ti", "Ti", "S", "S", "S", "S", "S", "S", "Ti", "Ti", "S", "S", "S", "S", "S", "S", "Re", "Re", "Re", "Re", "Re", "Re", "Re", "Re", "Re", "Re", "Re", "Re", "Re", "Re", "Re", "Re", "Re", "Re", "Re", "Re", "Re", "Re", "Re", "Re", "Re", "Re", "Re", "Re", "Re", "Re", "Re", "Re", "Re", "Re", "Re", "Re", "Re", "Re", "Re", "Re", "Re", "Re", "Re", "Re", "Re", "Re", "Re", "Re", "Re", "Re", "Re", "Re", "Re", "Re", "Re", "Re", "Re", "Re", "Re", "Re", "Re", "Re", "Re", "Re", "Re", "Re", "Re", "Re", "Re", "Re", "Re", "Re", "Re", "Re", "Re", "Re", "Re", "Re", "Re", "Re", "Re", "Re", "Re", "Re", "Re", "Re", "Re", "Re", "Re", "Re"], "positions_A": [[-19.721, -1.329, 22.106], [-17.835, 1.388, 19.671], [-19.578, 0.285, 18.153], [-18.049, -0.301, 23.639], [-19.352, 2.399, 18.129], [-18.016, 2.65, 23.776], [-19.745, 1.199, 21.229], [-17.93, -1.262, 20.433], [-16.291, -1.321, 22.232], [-14.584, 1.424, 19.496], [-16.3, 0.418, 18.118], [-14.648, -0.332, 23.771], [-16.277, 3.004, 18.133], [-14.552, 2.722, 23.815], [-16.191, 1.288, 21.384], [-14.598, -1.268, 20.427], [-16.292, 3.718, 22.354], [-14.735, 6.255, 19.717], [-16.381, 5.196, 18.249], [-14.567, 4.759, 23.794], [-15.319, 7.502, 17.6], [-14.578, 7.725, 23.698], [-16.377, 6.224, 21.403], [-14.582, 3.771, 20.533], [-12.945, -1.342, 22.284], [-11.37, 1.201, 19.687], [-12.792, -0.014, 18.038], [-11.247, -0.318, 23.819], [-12.793, 2.443, 17.947], [-11.171, 2.695, 23.731], [-12.985, 1.197, 21.381], [-11.198, -1.243, 20.601], [-12.881, 3.709, 22.27], [-11.426, 6.1, 19.488], [-13.07, 4.77, 17.942], [-11.159, 4.733, 23.712], [-12.154, 7.423, 17.54], [-11.2, 7.665, 23.62], [-12.935, 6.183, 21.306], [-11.182, 3.66, 20.378], [-9.493, 3.691, 22.204], [-7.742, 6.362, 19.673], [-9.801, 5.366, 17.611], [-7.77, 4.754, 23.615], [-8.106, 7.818, 17.561], [-7.84, 7.674, 23.657], [-9.593, 6.186, 21.153], [-7.826, 3.678, 20.406], [-6.09, 3.672, 22.132], [-4.44, 6.357, 19.366], [-6.395, 5.2, 18.15], [-4.399, 4.693, 23.6], [-5.04, 7.686, 17.381], [-4.428, 7.64, 23.754], [-6.037, 6.231, 21.248], [-4.4, 3.645, 20.288], [0.016, 0.039, 15.719], [-2.261, 1.673, 15.773], [-2.472, -1.13, 15.863], [-4.504, 3.421, 15.655], [-4.806, 0.565, 16.084], [-4.928, -2.21, 15.711], [-5.113, -4.984, 15.716], [-7.03, 2.304, 15.798], [-7.195, -0.501, 15.675], [-7.342, -3.286, 15.736], [-7.514, -6.016, 15.724], [-9.456, 1.05, 15.981], [-9.646, -1.705, 15.758], [-9.828, -4.429, 15.732], [-10.075, -7.189, 15.737], [-12.121, -2.743, 15.702], [-12.299, -5.562, 15.989], [-14.54, -3.918, 15.749], [-7.684, 3.708, 13.621], [-3.149, 0.371, 13.621], [-3.338, -2.41, 13.621], [-5.416, 2.039, 13.621], [-5.605, -0.742, 13.621], [-5.794, -3.523, 13.621], [-12.786, -1.298, 13.621], [-7.873, 0.927, 13.621], [-8.062, -1.854, 13.621], [-8.251, -4.635, 13.621], [-8.44, -7.416, 13.621], [-10.329, -0.185, 13.621], [-10.518, -2.966, 13.621], [-10.707, -5.748, 13.621], [-10.896, -8.529, 13.621], [-12.974, -4.079, 13.621], [-13.163, -6.86, 13.621], [-15.431, -5.191, 13.621], [0.0, 0.0, 11.379], [-2.267, 1.669, 11.379], [-2.456, -1.112, 11.379], [-4.535, 3.337, 11.379], [-4.724, 0.556, 11.379], [-4.913, -2.225, 11.379], [-5.102, -5.006, 11.379], [-6.991, 2.225, 11.379], [-7.18, -0.556, 11.379], [-7.369, -3.337, 11.379], [-7.558, -6.118, 11.379], [-9.447, 1.112, 11.379], [-9.636, -1.669, 11.379], [-9.825, -4.45, 11.379], [-10.014, -7.231, 11.379], [-12.093, -2.781, 11.379], [-12.282, -5.562, 11.379], [-14.549, -3.894, 11.379], [-7.684, 3.708, 9.113], [-3.149, 0.371, 9.113], [-3.338, -2.41, 9.113], [-5.416, 2.039, 9.113], [-5.605, -0.742, 9.113], [-5.794, -3.523, 9.113], [-12.786, -1.298, 9.113], [-7.873, 0.927, 9.113], [-8.062, -1.854, 9.113], [-8.251, -4.635, 9.113], [-8.44, -7.416, 9.113], [-10.329, -0.185, 9.113], [-10.518, -2.966, 9.113], [-10.707, -5.748, 9.113], [-10.896, -8.529, 9.113], [-12.974, -4.079, 9.113], [-13.163, -6.86, 9.113], [-15.431, -5.191, 9.113], [0.0, 0.0, 7.0], [-2.267, 1.669, 7.0], [-2.456, -1.112, 7.0], [-4.535, 3.337, 7.0], [-4.724, 0.556, 7.0], [-4.913, -2.225, 7.0], [-5.102, -5.006, 7.0], [-6.991, 2.225, 7.0], [-7.18, -0.556, 7.0], [-7.369, -3.337, 7.0], [-7.558, -6.118, 7.0], [-9.447, 1.112, 7.0], [-9.636, -1.669, 7.0], [-9.825, -4.45, 7.0], [-10.014, -7.231, 7.0], [-12.093, -2.781, 7.0], [-12.282, -5.562, 7.0], [-14.549, -3.894, 7.0]]}, "structure_after_dft": {"cell_A": [[-6.802, 5.006, 0.0], [-10.203, -10.012, 0.0], [0.0, 0.0, 30.819]], "symbols": ["Ti", "Ti", "S", "S", "S", "S", "S", "S", "Ti", "Ti", "S", "S", "S", "S", "S", "S", "Ti", "Ti", "S", "S", "S", "S", "S", "S", "Ti", "Ti", "S", "S", "S", "S", "S", "S", "Ti", "Ti", "S", "S", "S", "S", "S", "S", "Ti", "Ti", "S", "S", "S", "S", "S", "S", "Ti", "Ti", "S", "S", "S", "S", "S", "S", "Re", "Re", "Re", "Re", "Re", "Re", "Re", "Re", "Re", "Re", "Re", "Re", "Re", "Re", "Re", "Re", "Re", "Re", "Re", "Re", "Re", "Re", "Re", "Re", "Re", "Re", "Re", "Re", "Re", "Re", "Re", "Re", "Re", "Re", "Re", "Re", "Re", "Re", "Re", "Re", "Re", "Re", "Re", "Re", "Re", "Re", "Re", "Re", "Re", "Re", "Re", "Re", "Re", "Re", "Re", "Re", "Re", "Re", "Re", "Re", "Re", "Re", "Re", "Re", "Re", "Re", "Re", "Re", "Re", "Re", "Re", "Re", "Re", "Re", "Re", "Re", "Re", "Re", "Re", "Re", "Re", "Re", "Re", "Re", "Re", "Re", "Re", "Re", "Re", "Re"], "positions_A": [[-19.792, -1.303, 22.087], [-17.904, 1.387, 19.812], [-20.627, -0.275, 17.511], [-18.114, -0.288, 23.647], [-19.319, 2.196, 18.192], [-18.05, 2.673, 23.8], [-19.828, 1.199, 21.25], [-18.012, -1.213, 20.395], [-16.329, -1.258, 22.202], [-14.569, 1.296, 19.564], [-16.408, 0.414, 18.152], [-14.701, -0.29, 23.777], [-16.278, 2.542, 18.218], [-14.563, 2.749, 23.844], [-16.201, 1.278, 21.453], [-14.615, -1.228, 20.438], [-16.318, 3.739, 22.37], [-14.752, 6.174, 19.632], [-16.503, 5.179, 18.255], [-14.588, 4.787, 23.785], [-15.333, 7.508, 17.535], [-14.61, 7.753, 23.674], [-16.374, 6.227, 21.391], [-14.623, 3.714, 20.542], [-12.972, -1.292, 22.294], [-11.374, 1.181, 19.681], [-12.858, 0.009, 18.067], [-11.274, -0.295, 23.855], [-12.868, 2.286, 17.986], [-11.181, 2.707, 23.715], [-12.968, 1.199, 21.432], [-11.22, -1.247, 20.62], [-12.917, 3.712, 22.261], [-11.504, 6.019, 19.441], [-13.232, 4.741, 18.049], [-11.196, 4.746, 23.707], [-12.279, 7.306, 17.494], [-11.252, 7.68, 23.593], [-12.989, 6.18, 21.286], [-11.213, 3.646, 20.347], [-9.536, 3.705, 22.179], [-7.766, 6.334, 19.74], [-9.858, 5.352, 17.584], [-7.812, 4.78, 23.594], [-8.141, 7.87, 17.545], [-7.887, 7.692, 23.605], [-9.673, 6.203, 21.145], [-7.879, 3.695, 20.368], [-6.148, 3.699, 22.092], [-4.39, 6.229, 19.262], [-6.518, 5.249, 18.155], [-4.466, 4.707, 23.602], [-5.038, 7.742, 17.401], [-4.481, 7.684, 23.746], [-6.03, 6.27, 21.232], [-4.472, 3.662, 20.284], [-0.003, 0.054, 15.743], [-2.274, 1.685, 15.762], [-2.475, -1.13, 15.834], [-4.524, 3.451, 15.752], [-4.845, 0.53, 16.028], [-4.942, -2.229, 15.72], [-5.105, -5.008, 15.686], [-7.065, 2.296, 15.75], [-7.211, -0.516, 15.683], [-7.343, -3.282, 15.689], [-7.492, -6.012, 15.729], [-9.47, 1.05, 15.97], [-9.64, -1.722, 15.828], [-9.809, -4.428, 15.705], [-10.072, -7.207, 15.747], [-12.093, -2.785, 15.768], [-12.245, -5.582, 15.848], [-14.544, -3.898, 15.769], [-7.684, 3.708, 13.604], [-3.149, 0.371, 13.604], [-3.338, -2.41, 13.604], [-5.416, 2.039, 13.604], [-5.605, -0.742, 13.604], [-5.794, -3.523, 13.604], [-12.786, -1.298, 13.604], [-7.873, 0.927, 13.604], [-8.062, -1.854, 13.604], [-8.251, -4.635, 13.604], [-8.44, -7.416, 13.604], [-10.329, -0.185, 13.604], [-10.518, -2.966, 13.604], [-10.707, -5.748, 13.604], [-10.896, -8.529, 13.604], [-12.974, -4.079, 13.604], [-13.163, -6.86, 13.604], [-15.431, -5.191, 13.604], [0.0, 0.0, 11.391], [-2.267, 1.669, 11.391], [-2.456, -1.112, 11.391], [-4.535, 3.337, 11.391], [-4.724, 0.556, 11.391], [-4.913, -2.225, 11.391], [-5.102, -5.006, 11.391], [-6.991, 2.225, 11.391], [-7.18, -0.556, 11.391], [-7.369, -3.337, 11.391], [-7.558, -6.118, 11.391], [-9.447, 1.112, 11.391], [-9.636, -1.669, 11.391], [-9.825, -4.45, 11.391], [-10.014, -7.231, 11.391], [-12.093, -2.781, 11.391], [-12.282, -5.562, 11.391], [-14.549, -3.894, 11.391], [-7.684, 3.708, 9.123], [-3.149, 0.371, 9.123], [-3.338, -2.41, 9.123], [-5.416, 2.039, 9.123], [-5.605, -0.742, 9.123], [-5.794, -3.523, 9.123], [-12.786, -1.298, 9.123], [-7.873, 0.927, 9.123], [-8.062, -1.854, 9.123], [-8.251, -4.635, 9.123], [-8.44, -7.416, 9.123], [-10.329, -0.185, 9.123], [-10.518, -2.966, 9.123], [-10.707, -5.748, 9.123], [-10.896, -8.529, 9.123], [-12.974, -4.079, 9.123], [-13.163, -6.86, 9.123], [-15.431, -5.191, 9.123], [0.0, 0.0, 7.029], [-2.267, 1.669, 7.029], [-2.456, -1.112, 7.029], [-4.535, 3.337, 7.029], [-4.724, 0.556, 7.029], [-4.913, -2.225, 7.029], [-5.102, -5.006, 7.029], [-6.991, 2.225, 7.029], [-7.18, -0.556, 7.029], [-7.369, -3.337, 7.029], [-7.558, -6.118, 7.029], [-9.447, 1.112, 7.029], [-9.636, -1.669, 7.029], [-9.825, -4.45, 7.029], [-10.014, -7.231, 7.029], [-12.093, -2.781, 7.029], [-12.282, -5.562, 7.029], [-14.549, -3.894, 7.029]]}}], "notes_on_the_results": {"notes": ["in the first cell, the contact's top atoms have rearranged, by up to 0.43 Å over the learned potential's relaxation and DFT's, while the slab's underside was held flat, so the barriers and the step in the vacuum level include any change that this makes in the contact", "in the first cell, the atoms of the sheet's lowest plane lie from 1.66 to 2.47 Å over the contact's top plane, and the barriers are means over places that differ by up to 0.23 eV", "in the second cell, the atoms of the sheet's lowest plane lie from 1.62 to 2.48 Å over the contact's top plane, and the barriers are means over places that differ by up to 0.19 eV", "in the slab's own method the sheet's conduction edge lies at −0.32 eV from the Fermi level, so with 0.1 eV of smearing electrons enter that band and hold the Fermi level there; the electron barrier uses HSE06's edge with its spin–orbit shift, which lies at +0.37 eV from that one", "a bond in the sheet has changed by over 10%, so the barriers only say where the free sheet's edges would lie"]}, "run_times": ["starting structure from the learned potential PET-MAD, 2 runs (128 to 146 atoms): 171 to 205 s each on 16 vCPUs (AMD EPYC).", "r²SCAN+rVV10 relaxation in our DFT code, 3 runs (128 to 146 atoms): 588 to 4,641 s each on 60 vCPUs (AMD EPYC, Intel Xeon).", "r²SCAN+rVV10 single point in our DFT code, 2 runs (128 to 146 atoms): 192 to 274 s each on 60 vCPUs (AMD EPYC).", "r²SCAN+rVV10 single points on the whole and its two parts in our DFT code, 2 runs (128 to 146 atoms): 237 to 324 s each on 60 vCPUs (AMD EPYC, Intel Xeon)."]}